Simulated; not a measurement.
{"formula": "C6H3KN2O4", "space_group": "Cc", "property": "large polarons", "method": {"name": "r²SCAN+rVV10, by Fröhlich's model and Feynman's solution of it, from the band masses, the Born charges and the vibrations at Γ, with the response to a field in r²SCAN", "program": "dft", "known_error": "In our tests on six simple semiconductors and halides, the electrons' coupling lay within 20% of the value that follows from measurements in five (listed by Devreese, arXiv:cond-mat/0004497) and was half of it in CuCl (whose measured phonon we took from memory), and holes, edges of d or f bands and compounds of Pb, Bi or Po weren't tested."}, "notes": ["Masses are in electron masses, at the polar phonons' energy from each band edge, and α is the Fröhlich coupling. The model leaves out short-range forces, which can trap a carrier whatever its α.", "Here k is in the reciprocal vectors of the cell that is given.", "The remaining notes are on the crystal's structure and ground state.", "The gap in r²SCAN+rVV10 is typically 20 to 30% too narrow, by our tests."], "caution": "Some of these results are doubtful; see the notes after them.", "structure": {"cell": {"a": 4.207, "b": 12.348, "c": 13.736, "beta": 91.99}, "sites": [["K", "4a", 0, -0.0004, 0], ["C", "4a", -0.0008, 0.4406, 0.7489], ["C", "4a", 0.0984, 0.2716, 0.1069], ["C", "4a", 0.1803, 0.2838, 0.8161], ["C", "4a", 0.3156, 0.216, 0.1814], ["C", "4a", 0.3964, 0.2276, 0.8904], ["C", "4a", 0.4977, 0.2753, 0.2488], ["O", "4a", 0.0656, 0.2064, 0.4429], ["O", "4a", 0.0902, 0.3714, 0.1021], ["O", "4a", 0.4045, 0.128, 0.8956], ["O", "4a", 0.4308, 0.2942, 0.5544], ["N", "4a", 0.1784, 0.3919, 0.8177], ["N", "4a", 0.3193, 0.1078, 0.1801], ["H", "4a", -0.0001, 0.4718, 0.2488], ["H", "4a", 0.244, 0.2497, 0.4975], ["H", "4a", 0.4973, 0.363, 0.2487]], "relaxed_in": "r²SCAN+rVV10", "starting_structure": "a measured one from the Crystallography Open Database"}, "values": {"electron_frohlich_coupling": 7.59, "electron_polaron_binding_meV": null, "electron_polaron_mass_m_e": null, "hole_frohlich_coupling": null, "hole_polaron_binding_meV": null, "hole_polaron_mass_m_e": null, "mean_longitudinal_polar_phonon_meV": 59}, "ground_state": {"method": "r²SCAN+rVV10", "program": "dft", "energy_above_hull_meV_per_atom": 185, "magnetic_order": "none"}, "notes_on_the_results": {"notes": ["ε∞ is 2.65 and ε₀ is 21.8, and 1/ε∞ − 1/ε₀, as a mean over directions, is 0.290. The longitudinal polar modes that screen most lie between 12 and 140 meV. One mean stands for them only roughly.", "Electrons, at the zone-boundary point k = (0, 1, 0): the conductivity mass is 2.3, and α uses ⟨√m⟩² = 2.5. Summed over the polar modes, α is 7.59, and with a mean phonon of 56 meV the length √(ħ/2mω) is 5.2 Å. The polaron is bound by 507 meV, and its mass is 82. With the band's anisotropy, the coupling adds to the polaron's mass, to first order, as α = 9.92 would in a round band. By direction and band, the masses run from about 0.96 to 8.6 or more, so one mass stands for them only roughly. The polaron's binding and mass count as no value, since so strongly coupled a carrier may well trap itself and hop, which a large polaron's model doesn't describe.", "Holes, at Γ: the conductivity mass is 7.1, and α uses ⟨√m⟩² = 7.0. Summed over the polar modes, α is 13.46, and with a mean phonon of 54 meV the length √(ħ/2mω) is 3.2 Å. The polaron is bound by 1200 meV, and its mass is 3800. By direction and band, the masses run from about 2.7 to 19 or more, so one mass stands for them only roughly. The polaron's binding and mass are unsure, since so strongly coupled a carrier may well trap itself and hop, which a large polaron's model doesn't describe. Many carriers would lie further from the edge than the band was followed, so the conductivity mass and the polaron's mass are rough. None of these numbers for the holes counts as a value, since in some directions their band turns back short of the energy at which its mass is fitted, so that the fitted masses jump from one direction to the next, and since in r²SCAN+rVV10 another valley at a point near k = (0.44, 0, −0.23), or a flat stretch of the band, lies within 0.05 eV of their edge, and the model leaves that out.", "Each band within 0.12 eV of an edge is calculated out to 0.4 Å⁻¹ from it, and interpolated smoothly between the calculated directions. The conductivity mass is from the carriers' mean squared speed in those bands, by Boltzmann's weights. Their kT is set to two fifths of the phonons' energy, so that a parabolic band's current would be carried at that energy.", "For the coupling and the range of masses, a band is taken as a parabola in each direction, which understates α and the polaron's mass where it flattens further out. Where it doesn't reach the phonons' energy, the parabola is fitted where it comes nearest to that, and is rough. In the coupling, a split-off band counts by its Boltzmann factor at 300 K, or is left out if it's over 0.04 eV away and flat in some direction. A polaron's mass is the conductivity mass times the factor that Feynman's whole solution gives for the ellipsoid that best fits its band.", "The lowest vibration at Γ, at 24 cm⁻¹, is too near zero to tell whether the crystal would distort."]}, "run_times": {"this_property": ["r²SCAN+rVV10 finite-difference Γ-point phonons with their ground state (32 atoms, 48 k-points): 8.1 min on 16 vCPUs (AMD EPYC).", "r²SCAN DFPT permittivity and Born charges with their ground state (32 atoms, 48 k-points, further k-points of its own for the field's response): 21 s on 16 vCPUs (AMD EPYC).", "r²SCAN+rVV10 single point with band energies, 6 runs (32 atoms, 24 k-points): from 7 s (bands at 8 k-points) to 25 s (bands at 105 k-points) on 16 vCPUs (AMD EPYC), summing to 82 s.", "Together these used 2.6 vCPU-hours."]}}